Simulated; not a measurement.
{"formula": "AgAsF6", "space_group": "P-31c", "property": "infrared spectrum", "method": {"name": "r²SCAN, from the harmonic vibrations at Γ and the Born charges", "program": "dft", "known_error": "In our tests of r²SCAN on 200 measured infrared and Raman lines of 41 crystals, half of the frequencies were within 1.6% and nine in ten within 7%, soft ones worst, but no intensity was compared with a measurement."}, "notes": ["By symmetry, the optical modes are 3A1g + 7Eg, seen in Raman spectra alone; 4A2u + 8Eu, seen in infrared spectra alone; and 4A1u + 4A2g, seen in neither.", "Only a few kinds of bond are examined in naming a mode's motion, so it may also stretch others.", "The lines are at their harmonic, transverse frequencies. Stability away from Γ wasn't calculated. Intensities are areas, averaged over directions and for a mole of the formula as it's written. A relative one has the largest as 100, and is null where symmetry forbids the line. Brackets give the direction of the field that is absorbed. Only the main shares of the kinetic energy are given.", "The remaining notes are on the crystal's structure and ground state.", "r²SCAN puts Cu's and Ag's filled d levels too high, so such a compound's gap is typically 1 to 2 eV too narrow, and can close."], "values": {"infrared_active_lines": 12, "strongest_line_cm-1": 658, "its_intensity_km_per_mol": 506, "total_intensity_km_per_mol": 1564, "highest_polar_longitudinal_frequency_cm-1": 729, "lines": [{"frequency_cm-1": 38, "symmetry": "A2g", "relative_intensity": null, "raman_active": false, "kinetic_energy": "Ag 56%, F 44%"}, {"frequency_cm-1": 42, "symmetry": "Eg", "relative_intensity": null, "raman_active": true, "kinetic_energy": "Ag 52%, F 48%"}, {"frequency_cm-1": 49, "symmetry": "Eu (⊥ c)", "relative_intensity": 0, "raman_active": false, "kinetic_energy": "F 61%, As 38%", "motion": "shifts AsF₆ groups"}, {"frequency_cm-1": 72, "symmetry": "Eg", "relative_intensity": null, "raman_active": true, "kinetic_energy": "F 96%", "motion": "turns AsF₆ groups"}, {"frequency_cm-1": 91, "symmetry": "Eu (⊥ c)", "relative_intensity": 11, "raman_active": false, "kinetic_energy": "Ag 63%, F 24%"}, {"frequency_cm-1": 91, "symmetry": "A1u", "relative_intensity": null, "raman_active": false, "kinetic_energy": "F 60%, As 40%", "motion": "shifts AsF₆ groups"}, {"frequency_cm-1": 91, "symmetry": "A2u (∥ c)", "relative_intensity": 8, "raman_active": false, "kinetic_energy": "Ag 61%, F 29%"}, {"frequency_cm-1": 103, "symmetry": "Eg", "relative_intensity": null, "raman_active": true, "kinetic_energy": "F 56%, Ag 44%", "motion": "turns AsF₆ groups"}, {"frequency_cm-1": 124, "symmetry": "A1g", "relative_intensity": null, "raman_active": true, "kinetic_energy": "F 100%", "motion": "turns AsF₆ groups"}, {"frequency_cm-1": 148, "symmetry": "A2g", "relative_intensity": null, "raman_active": false, "kinetic_energy": "F 57%, Ag 43%", "motion": "turns AsF₆ groups"}, {"frequency_cm-1": 229, "symmetry": "Eu (⊥ c)", "relative_intensity": 0, "raman_active": false, "kinetic_energy": "F 99%", "motion": "bends AsF₆ groups"}, {"frequency_cm-1": 239, "symmetry": "Eu (⊥ c)", "relative_intensity": 0, "raman_active": false, "kinetic_energy": "F 99%", "motion": "bends AsF₆ groups"}, {"frequency_cm-1": 255, "symmetry": "A2u (∥ c)", "relative_intensity": 3, "raman_active": false, "kinetic_energy": "F 98%", "motion": "bends AsF₆ groups"}, {"frequency_cm-1": 259, "symmetry": "A1u", "relative_intensity": null, "raman_active": false, "kinetic_energy": "F 99%", "motion": "bends AsF₆ groups"}, {"frequency_cm-1": 354, "symmetry": "A2g", "relative_intensity": null, "raman_active": false, "kinetic_energy": "F 100%", "motion": "bends AsF₆ groups"}, {"frequency_cm-1": 358, "symmetry": "Eg", "relative_intensity": null, "raman_active": true, "kinetic_energy": "F 100%", "motion": "bends AsF₆ groups"}, {"frequency_cm-1": 359, "symmetry": "A1g", "relative_intensity": null, "raman_active": true, "kinetic_energy": "F 100%", "motion": "bends AsF₆ groups"}, {"frequency_cm-1": 362, "symmetry": "Eg", "relative_intensity": null, "raman_active": true, "kinetic_energy": "F 100%", "motion": "bends AsF₆ groups"}, {"frequency_cm-1": 365, "symmetry": "A2u (∥ c)", "relative_intensity": 23, "raman_active": false, "kinetic_energy": "F 64%, As 36%", "motion": "bends AsF₆ groups"}, {"frequency_cm-1": 374, "symmetry": "Eu (⊥ c)", "relative_intensity": 15, "raman_active": false, "kinetic_energy": "F 66%, As 33%", "motion": "bends AsF₆ groups"}, {"frequency_cm-1": 376, "symmetry": "Eu (⊥ c)", "relative_intensity": 36, "raman_active": false, "kinetic_energy": "F 67%, As 33%", "motion": "bends AsF₆ groups"}, {"frequency_cm-1": 396, "symmetry": "A1u", "relative_intensity": null, "raman_active": false, "kinetic_energy": "F 76%, As 24%", "motion": "bends AsF₆ groups"}, {"frequency_cm-1": 548, "symmetry": "Eg", "relative_intensity": null, "raman_active": true, "kinetic_energy": "F 100%", "motion": "stretches As–F antisymmetrically"}, {"frequency_cm-1": 551, "symmetry": "Eg", "relative_intensity": null, "raman_active": true, "kinetic_energy": "F 100%", "motion": "stretches As–F antisymmetrically"}, {"frequency_cm-1": 655, "symmetry": "A2g", "relative_intensity": null, "raman_active": false, "kinetic_energy": "F 100%", "motion": "stretches As–F symmetrically"}, {"frequency_cm-1": 656, "symmetry": "Eu (⊥ c)", "relative_intensity": 35, "raman_active": false, "kinetic_energy": "F 72%, As 28%", "motion": "stretches As–F antisymmetrically"}, {"frequency_cm-1": 657, "symmetry": "A1g", "relative_intensity": null, "raman_active": true, "kinetic_energy": "F 100%", "motion": "stretches As–F symmetrically"}, {"frequency_cm-1": 658, "symmetry": "Eu (⊥ c)", "relative_intensity": 100, "raman_active": false, "kinetic_energy": "F 72%, As 28%", "motion": "stretches As–F antisymmetrically"}, {"frequency_cm-1": 668, "symmetry": "A2u (∥ c)", "relative_intensity": 78, "raman_active": false, "kinetic_energy": "F 71%, As 29%", "motion": "stretches As–F antisymmetrically"}, {"frequency_cm-1": 730, "symmetry": "A1u", "relative_intensity": null, "raman_active": false, "kinetic_energy": "F 66%, As 34%", "motion": "stretches As–F antisymmetrically"}]}, "structure": {"cell": {"a": 5.153, "c": 9.784}, "sites": [["Ag", "2c", "1/3", "2/3", 0.25], ["As", "2b", 0, 0, 0], ["F", "12i", 0.0349, 0.2918, 0.603]], "relaxed_in": "r²SCAN", "starting_structure": "a calculated one from the Alexandria database"}, "ground_state": {"method": "r²SCAN", "program": "dft", "energy_above_hull_meV_per_atom": 0, "magnetic_order": "none"}, "notes_on_the_results": {"notes": ["The Born charges, as means over directions and each element's atoms, are 1.39 for Ag, 4.02 for As and −0.90 for F. A line's dipole needn't follow from the mean Born charges, since their principal values run from −1.42 to −0.62 for F."]}, "run_times": {"this_property": ["r²SCAN DFPT Γ-point phonons, permittivity and Born charges with their ground state (16 atoms, 75 k-points, further k-points of its own for the field's response): 41 s on 16 vCPUs (Intel Xeon)."]}}